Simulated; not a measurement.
{"formula": "CaBi2MnO6", "space_group": "R3", "property": "surface energy and band edges", "of": {"face": "(0 2 -2 1)", "terminations": ["Ca, with half a plane of O at 0.34 Å and MnO at 1.24 Å beneath it as cut", "Bi, with half a plane of O at 0.16 Å and O at 0.71 Å beneath it as cut"]}, "method": {"name": "r²SCAN+U (U = 1.7 eV on Mn) on a slab, with HSE06 for the band edges that are marked so", "program": "dft"}, "notes": ["The cut isn't flat, but goes round some atoms.", "The cut breaks 9.1 Bi–O (2.35 to 2.52 Å), 7.3 Ca–O (2.21 to 2.36 Å) and 1.8 Mn–O (1.93 Å) bonds per nm², for the two new faces together.", "The slab's two sides differ, so its energy and stress are their means, and any pair of numbers is in the order of the terminations.", "With a U, the d or f electrons at a face may have several states, and no other was sought.", "The slab is bare and stoichiometric. A learned potential (PET-OMat) chose its cut and starting positions, from which r²SCAN+U relaxed it, with its middle held.", "The values leave out spin–orbit coupling.", "The remaining notes are on the crystal's structure and ground state.", "In our tests on oxides, the gap in r²SCAN with a U missed measured ones by 0.5 eV on average, and was about as often too wide as too narrow.", "With spin–orbit coupling a gap in r²SCAN+U is usually too narrow, so it needn't be nearer the real one than the gap without.", "r²SCAN+U can choose the wrong magnetic order, or give one to a crystal that really has none."], "caution": "Some of these results are doubtful; see the notes after them.", "structure": {"cell": {"a": 5.716, "c": 14.227}, "sites": [["Ca", "3a", 0, 0, 0], ["Bi", "3a", 0, 0, 0.2208], ["Bi", "3a", 0, 0, 0.7238], ["Mn", "3a", 0, 0, 0.5131], ["O", "9b", 0.0482, 0.77, 0.5992], ["O", "9b", 0.0914, 0.3421, 0.1113]], "relaxed_in": "r²SCAN+U (U = 1.7 eV on Mn)", "starting_structure": "a calculated one from the Alexandria database", "slab": {"atoms": 160, "thickness_A": 19.5, "surface_cell": {"a": 10.04, "b": 11.43, "gamma": 73.5}}}, "values": {"mean_surface_energy_J_per_m2": null, "ionisation_energy_eV": null, "electron_affinity_eV": null}, "ground_state": {"method": "r²SCAN+U", "program": "dft", "energy_above_hull_meV_per_atom": 68, "magnetic_order": "antiferromagnetic"}, "notes_on_the_results": {"notes": ["The slab, or the cell that it's set against, may not have kept the crystal's state of spins and orbitals, since the slab has under a quarter of that cell's gap. So its figures are unreliable, and none is given as a value."], "on_the_method": {"known_error": "None applies, since it gives no value."}}, "run_times": {"this_property": ["The learned potential PET-OMat, first guess at the structure, which DFT may not use (20 atoms): 10 s on 4 vCPUs (Intel Xeon).", "The learned potential PET-OMat, screening and relaxations of candidate slabs, 9 runs: from 8 s (at most 96 atoms) to 12 min (at most 200 atoms, 8 faces) on 16 vCPUs, summing to 28 min.", "r²SCAN+U single point, 33 runs (spin-polarised): from 9 s (20 atoms, 40 k-points) to 16 min (120 atoms, 35 k-points, cell with vacuum) on 16 vCPUs, summing to 2.0 h.", "r²SCAN+U single point, 6 runs (spin-polarised, cell with vacuum): from 16 min (320 atoms, 4 k-points) to 45 min (320 atoms, 15 k-points) on 32 vCPUs (Intel Xeon), summing to 2.8 h.", "r²SCAN+U relaxation in a fixed cell, 4 runs (spin-polarised, cell with vacuum): from 2.2 min (60 atoms, 4 k-points, 7 steps) to 10 min (160 atoms, 6 k-points, 10 steps) on 16 vCPUs (AMD EPYC), summing to 18 min.", "r²SCAN+U relaxation in a fixed cell (160 atoms, 16 k-points, spin-polarised, cell with vacuum, 6 steps): 27 min on 32 vCPUs (Intel Xeon).", "r²SCAN+U single point with band energies (160 atoms, 30 k-points, bands at 14 k-points, spin-polarised, cell with vacuum): 51 min on 32 vCPUs (Intel Xeon).", "r²SCAN+U single point with band energies (20 atoms, 24 k-points, bands at 1 k-point, spin-polarised): 32 s on 4 vCPUs (Intel Xeon).", "r²SCAN+U single point with band energies (100 atoms, 12 k-points, bands at 17 k-points, spin-polarised, cell with vacuum): 5.9 min on 16 vCPUs (AMD EPYC).", "HSE06 single point with band energies (20 atoms, 24 k-points, bands at 2 k-points, spin-polarised): 82 s on 16 vCPUs (AMD EPYC).", "HSE06 single point (100 atoms, 4 k-points, spin-polarised, cell with vacuum): 20 min on 16 vCPUs (Intel Xeon).", "Together these used 182 vCPU-hours.", "These runs were for 10 cuts of its faces together."]}}